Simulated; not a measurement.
{"formula": "Mo2N", "space_group": "Pmmn", "property": "surface energy and work function", "of": {"face": "(0 1 1)", "termination": "N (out of MoN), with Mo (out of MoN) at 0.90 Å and Mo at 1.86 Å beneath it as cut"}, "method": {"name": "r²SCAN on a slab", "program": "dft", "known_error": "In our r²SCAN tests, work functions were 0.2 eV too low on average and up to 0.7 (37 faces of 16 crystals), and five elements' mean surface energies within 21% of measurement; compounds' are untested."}, "notes": ["The surface stress is rough: in our test on one face of a metal, it went from 0.8 to 1.9 N/m with the mesh and the thickness.", "The cut isn't flat, but goes round some atoms.", "The cut breaks 47.7 Mo–Mo (2.85 to 3.26 Å) and 28.6 Mo–N (2.11 to 2.23 Å) bonds per nm², for the two new faces together.", "The slab is bare and stoichiometric. A learned potential (PET-OMat) chose its cut and starting positions, from which r²SCAN relaxed it. A reconstruction may have been missed, and no other thickness was tried."], "values": {"surface_energy_J_per_m2": 2.87, "work_function_eV": 5.12, "tensile_surface_stress_averaged_over_directions_N_per_m": 1.2, "outer_atoms_move_out_from_slab_middle_A": {"N": -0.24}}, "measured": ["Measured on Mo2N (phase not stated): work function 5.33 eV."], "structure": {"origin_choice": 2, "cell": {"a": 2.882, "b": 4.187, "c": 5.944}, "sites": [["Mo", "2a", 0.25, 0.25, 0.1166], ["Mo", "2a", 0.25, 0.25, 0.6646], ["N", "2b", 0.25, 0.75, 0.6208]], "relaxed_in": "r²SCAN", "starting_structure": "a calculated one from the Open Quantum Materials Database", "slab": {"atoms": 30, "thickness_A": 17.1, "surface_cell": {"a": 2.88, "b": 7.27, "gamma": 90.0}}}, "ground_state": {"method": "r²SCAN", "program": "dft", "energy_above_hull_meV_per_atom": 2, "magnetic_order": "none"}, "notes_on_the_results": {"notes": ["Another cut of this face gives 3.28 J/m²."]}, "run_times": {"this_property": ["The learned potential PET-OMat, first guess at the structure, which DFT may not use (6 atoms): 9 s on 4 vCPUs (Intel Xeon).", "The learned potential PET-OMat, screening and relaxations of candidate slabs, 3 runs (at most 112 atoms): from 42 s (1 face) to 2.4 min (13 faces) on 16 vCPUs (AMD EPYC), summing to 4.1 min.", "r²SCAN relaxation in a fixed cell, 4 runs (cell with vacuum): from 15 s (18 atoms, 117 k-points, 4 steps) to 35 s (30 atoms, 65 k-points, 8 steps) on 16 vCPUs (AMD EPYC), summing to 1.8 min.", "r²SCAN single point, 6 runs: from 11 s (6 atoms, 3,040 k-points) to 39 s (30 atoms, 152 k-points, cell with vacuum) on 16 vCPUs (AMD EPYC), summing to 2.4 min.", "r²SCAN single point (6 atoms, 2,717 k-points): 21 s on 4 vCPUs (AMD EPYC).", "Together these used 2.2 vCPU-hours.", "These runs were for 4 cuts of its faces together."]}}